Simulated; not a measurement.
{"formula": "Y3Cu4Ge4", "space_group": "Immm", "property": "optical response and colour of a metal", "method": {"name": "r²SCAN", "program": "dft", "known_error": "In our tests on 21 metals, its reflectance near 633 nm missed the measured one by 4 percentage points in the median, but by 19 to 28 in copper, TiN and AuAl₂, and in an earlier test by 38 in VN."}, "notes": ["The spectrum is that of independent particles, without local fields or spin–orbit coupling. The free electrons' damping isn't calculated, but taken as 0.1 eV. The transitions between bands are smeared by 0.1 eV, and their lifetimes, which would smooth peaks and dips, are left out.", "A reflectance is a flat surface's at normal incidence, and the colour is that of its mirror reflection in daylight. They and ε are means over polarisations. The film is free-standing and has that mean ε, and the sunlight is AM1.5G. The sphere is far smaller than the wavelength, and a value for a range is a mean over photon energy. The dip is the lowest clear local minimum from 390 to 750 nm, and its place is only rough.", "r²SCAN puts the filled d bands of Cu too high, so any transitions from them begin too low, in a true metal by some tenths of an eV.", "The lowest plasmon is taken as the first energy at which ε₁ rises through zero with an ε₂ under 2, or under 5 if that zero is sharp. The strongest peak of energy loss can lie far higher. Over 8 eV ε₁ often grazes zero, so the plasmon can be many eV wide, and another zero could have counted. Its energy hasn't been tested against measurement.", "The remaining notes are on the crystal's structure and ground state.", "A crystal with this formula and space group has been made, but this one began from another, predicted structure, and needn't have the same arrangement of atoms."], "values": {"unscreened_plasma_energy_of_free_electrons_eV": 3.62, "least_unscreened_plasma_energy_over_polarisations_eV": 2.91, "polarisation_of_plasmon_and_onset": "along b", "lowest_plasmon_eV": 15.24, "interband_onset_eV": null, "reflectance_percent": {"450 nm": 38, "550 nm": 40, "633 nm": 48, "650 nm": 48}, "permittivity_at_633_nm": {"ε1": 0.18, "ε2": 12}, "dip_in_reflectance": {"wavelength_nm": 500, "reflectance_percent": 35}, "interband_ε2": {"0.5 eV": 56, "0.75 eV": 38, "1 eV": 30, "1.25 eV": 24, "1.5 eV": 15, "2 eV": 12, "3 eV": 12, "5 eV": 9.5}, "colour_CIELAB": {"L*": 70, "a*": 7, "b*": 4, "C*": 8}, "sunlight_absorbed_by_an_opaque_piece_percent": 48, "daylight_through_a_10_nm_film_percent": 40, "width_of_hyperbolic_range_eV": 0.0, "absorption_of_a_small_sphere_in_water_um2_per_um3": {"400 to 700 nm": 17, "700 to 1350 nm": 7.2}, "mean_interband_ε2_from_800_to_2500_nm": 31}, "structure": {"cell": {"a": 4.017, "b": 4.087, "c": 24.267}, "sites": [["Y", "2a", 0, 0, 0], ["Y", "4j", 0.5, 0, 0.3503], ["Cu", "4i", 0, 0, 0.2508], ["Cu", "4j", 0.5, 0, 0.096], ["Ge", "4i", 0, 0, 0.4489], ["Ge", "4j", 0.5, 0, 0.1926]], "relaxed_in": "r²SCAN", "starting_structure": "a calculated one from the Alexandria database"}, "ground_state": {"method": "r²SCAN", "program": "dft", "energy_above_hull_meV_per_atom": 26, "magnetic_order": "none"}, "notes_on_the_results": {"notes": ["The free electrons' plasma energy is 3.62 eV (3.9 along a, 4.0 along b and 2.9 along c). The plasmon is given for light polarised along b, where the crystal conducts best. That polarisation's ε₁ first rises through zero at 1.62 eV, but with an ε₂ of 11 that is too damped to count as a plasmon. The lowest zero that is sharp, or has little loss, is the plasmon at 15.24 eV.", "Up to 8 eV, the mean ε₂ of the transitions between bands has a local peak of 12 at 3.2 eV. For light polarised along b, the ε₂ of the transitions between bands is already over 1 at 0.3 eV, the lowest energy that is looked at, so no onset is given. A clear window, in which it stays under 1 just above the plasmon, is looked for only where the plasmon lies under 5 eV.", "At 633 nm, by axis, ε is 1.6 + 13i along a, 4.3 + 13i along b and −5.3 + 10i along c. Depending on the polarisation, it reflects 44% along a, 42% along b and 56% along c, a contrast of 14 points.", "Between 0.5 and 5 eV, a small sphere of it in water absorbs with its most prominent peak at 2.20 eV, where its cross-section for each volume is 20 μm² per μm³ and ε is −1.0 + 7.6i for the polarisation that absorbs most. By 5 eV that cross-section has risen further, to 50. The sphere's plasmon needs ε₁ near −3.5 and a small ε₂.", "From 0.99 eV to 2.25 eV, ε₁ is negative for one polarisation and positive for another, and that is the widest of several such stretches. But to count as hyperbolic it has to be larger in size than ε₂ in both, and no such range is 0.05 eV wide. Within that stretch it comes nearest at 1.24 eV, where ε is 7.5 + 17i along a, −9.5 + 21i along b and −18 + 37i along c.", "The remaining notes are on the crystal's structure and ground state.", "The crystal lies 26 meV per atom above another structure of this formula, one from the Materials Project in space group Immm too but with its atoms arranged differently."]}, "run_times": {"this_property": ["r²SCAN single point with independent-particle optics (11 atoms, 288 k-points, 159 bands, k·p interpolation between the k-points): 3.0 min on 4 vCPUs (Intel Xeon)."]}}